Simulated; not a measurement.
{"formula": "Sb3SeS3", "space_group": "P-1", "property": "Bader charges", "method": {"name": "r²SCAN+rVV10, with Bader's analysis of the density", "program": "our DFT code", "known_error": "In our tests on over 100 crystals, our DFT code's and VASP's mean charges of an element differed by 0.01 e in the median, and by about 0.3 e at most, in perchlorates, where our DFT code's match a calculation with all the electrons."}, "notes": ["Sites are numbered by element in the order of the structure's list, and are given only where an element's atoms differ by 0.05 e or more.", "A Bader charge is not an oxidation state: in a salt it's usually smaller, and in an alloy it also counts how the atoms share the space.", "Our own script averages the atoms' charges, and gives any maximum of the density on a bond between two like atoms of a non-metal or metalloid to those atoms.", "Electrons between the atoms, as in an electride, count as an atom's unless the density has a maximum there.", "The values leave out spin–orbit coupling."], "values": {"mean_charges_e": {"Sb": 1.05, "Se": -0.63, "S": -0.84}, "charges_of_unlike_sites_e": {"Sb1": 1.16, "Sb2": 1.05, "Sb3": 0.94}, "mean_basin_volumes_Å3": {"Sb": 24.2, "Se": 34.6, "S": 28.1}}, "structure": {"cell": {"a": 6.264, "b": 7.832, "c": 8.248, "alpha": 88.68, "beta": 88.69, "gamma": 73.18}, "sites": [["Sb", "2i", 0.2327, 0.3054, 0.1444], ["Sb", "2i", 0.2638, 0.3205, 0.6832], ["Sb", "2i", 0.2583, 0.8072, 0.1735], ["Se", "2i", 0.2084, 0.0671, 0.3726], ["S", "2i", 0.1848, 0.5876, 0.368], ["S", "2i", 0.1859, 0.5831, 0.8612], ["S", "2i", 0.2046, 0.1036, 0.8916]], "relaxed_in": "r²SCAN+rVV10", "starting_structure": "a calculated one from the Alexandria database"}, "ground_state": {"method": "r²SCAN+rVV10", "program": "our DFT code", "energy_above_hull_meV_per_atom": 97, "magnetic_order": "none"}, "run_times": {"this_property": ["Our DFT code, r²SCAN+rVV10 single point with Bader charges (14 atoms, 240 k-points): 25 s on 16 vCPUs (AMD EPYC)."]}}